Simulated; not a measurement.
{"series": "Wet etching by H₃PO₄, with 2 further water molecules: M(OH)₃–OM(OH)₃", "what_changes": "the element M", "about": "These values are gathered from the members' own records, and the series may have further members that aren't given here. A pair of members is compared in the methods that have both. The methods disagree on it if two put it in opposite orders, each by more than any stated margin, and it's otherwise too close to tell if one is within that margin. Signs are counted likewise. A percentage is null where the mean size is within the margin. Agreement between methods doesn't show that they're right.", "quantities": [{"quantity": "the free-energy barrier at 25 °C, in kJ/mol, as the largest rise from the separate reactants, their complex or an intermediate", "methods_and_checks": ["Each cluster is a free molecule, whose name gives the bond that breaks after a dash, or as atoms 1 and 2 of its SMILES, and one step's rate isn't a film's etch rate. The functionals' values are def2-TZVPD single points by PySCF 2.15.1, in SMD water unless another continuum is named, on B3LYP-D4's structures, which a learned potential proposed, and with B3LYP-D4's vibrations. Any CCSD(T) is Psi4 1.11's DLPNO, with MP2's correction to the basis limit and ωB97M-V's solvation. The separate reactants are the cluster alone, and the etchant with its waters, each at 1 mol/L but for water, which is pure. Every method's barrier is along the path whose top is the lowest found by ωB97M-V, though it may start from a minimum beside that path, and every method's highest free energy is on that same path, which needn't be the lowest by the other methods. These calculations missed their check against measurements. ωB97M-V's barriers are 13 kJ/mol (17%) off on average for molecules in water, and order 49 of 53 clearly different pairs rightly, but its differences are about as far off as the measured ones are large. Against films' etch rates it's 27 kJ/mol (30%) off for Si, Ge and their compounds, and 44 (54%) too low for metals' oxides. It orders only 24 of 35 clear pairs of films rightly, and wrongly makes nitride faster than silica in dilute HF, and Ge slower than Si in H₂O₂.", {"for": ["Sn(OH)₃–OSn(OH)₃", "Ti(OH)₃–OTi(OH)₃", "Zr(OH)₃–OZr(OH)₃", "Hf(OH)₃–OHf(OH)₃"], "about": "A metal starts with at most four neighbours here, fewer than it has in many solids, and so may react far more easily than its film. Its levels include its uptake of water, which is taken to be fast, so they aren't like for like with a nonmetal's. It can take up only the case's own few waters, which it shares with any second metal, so it may still have too few."}], "members": [{"member": "Si(OH)₃–OSi(OH)₃", "note": "Associative.", "ωB97M-V": 73.0, "LC-ωPBE-D3(BJ)": 77.9, "ωB97M-V in C-PCM": 69.3}, {"member": "Ge(OH)₃–OGe(OH)₃", "note": "Associative.", "ωB97M-V": 39.3, "PBE0-D3(BJ)": 34.3, "r²SCAN-D4": 28.4, "LC-ωPBE-D3(BJ)": 39.4, "ωB97M-V in C-PCM": 38.7}, {"member": "Sn(OH)₃–OSn(OH)₃", "note": "Binding first. Its record lists a doubt.", "ωB97M-V": 52.0, "PBE0-D3(BJ)": 46.6, "r²SCAN-D4": 53.0, "LC-ωPBE-D3(BJ)": 50.9, "ωB97M-V in C-PCM": 58.7}, {"member": "Ti(OH)₃–OTi(OH)₃", "note": "Binding first. Its record lists a doubt.", "ωB97M-V": 55.6, "PBE0-D3(BJ)": 55.9, "r²SCAN-D4": 56.2, "LC-ωPBE-D3(BJ)": 50.4, "ωB97M-V in C-PCM": 51.0}, {"member": "Zr(OH)₃–OZr(OH)₃", "note": "Binding first. Its record lists a doubt.", "ωB97M-V": 50.6, "PBE0-D3(BJ)": 42.4, "r²SCAN-D4": 43.7, "LC-ωPBE-D3(BJ)": 48.4, "ωB97M-V in C-PCM": 70.9}, {"member": "Hf(OH)₃–OHf(OH)₃", "note": "Binding first.", "ωB97M-V": 52.0, "PBE0-D3(BJ)": 44.2, "r²SCAN-D4": 46.5, "LC-ωPBE-D3(BJ)": 50.5, "ωB97M-V in C-PCM": 56.0}]}, {"quantity": "the path's highest free energy above the separate reactants at 25 °C, in kJ/mol", "methods_and_checks": ["Each cluster is a free molecule, whose name gives the bond that breaks after a dash, or as atoms 1 and 2 of its SMILES, and one step's rate isn't a film's etch rate. The functionals' values are def2-TZVPD single points by PySCF 2.15.1, in SMD water unless another continuum is named, on B3LYP-D4's structures, which a learned potential proposed, and with B3LYP-D4's vibrations. Any CCSD(T) is Psi4 1.11's DLPNO, with MP2's correction to the basis limit and ωB97M-V's solvation. The separate reactants are the cluster alone, and the etchant with its waters, each at 1 mol/L but for water, which is pure. Every method's barrier is along the path whose top is the lowest found by ωB97M-V, though it may start from a minimum beside that path, and every method's highest free energy is on that same path, which needn't be the lowest by the other methods. These calculations missed their check against measurements. ωB97M-V's barriers are 13 kJ/mol (17%) off on average for molecules in water, and order 49 of 53 clearly different pairs rightly, but its differences are about as far off as the measured ones are large. Against films' etch rates it's 27 kJ/mol (30%) off for Si, Ge and their compounds, and 44 (54%) too low for metals' oxides. It orders only 24 of 35 clear pairs of films rightly, and wrongly makes nitride faster than silica in dilute HF, and Ge slower than Si in H₂O₂.", {"for": ["Sn(OH)₃–OSn(OH)₃", "Ti(OH)₃–OTi(OH)₃", "Zr(OH)₃–OZr(OH)₃", "Hf(OH)₃–OHf(OH)₃"], "about": "A metal starts with at most four neighbours here, fewer than it has in many solids, and so may react far more easily than its film. Its levels include its uptake of water, which is taken to be fast, so they aren't like for like with a nonmetal's. It can take up only the case's own few waters, which it shares with any second metal, so it may still have too few."}], "members": [{"member": "Si(OH)₃–OSi(OH)₃", "ωB97M-V": 73.0, "LC-ωPBE-D3(BJ)": 77.9, "ωB97M-V in C-PCM": 69.3}, {"member": "Ge(OH)₃–OGe(OH)₃", "ωB97M-V": 39.3, "PBE0-D3(BJ)": 31.9, "r²SCAN-D4": 23.3, "LC-ωPBE-D3(BJ)": 39.4, "ωB97M-V in C-PCM": 38.7}, {"member": "Sn(OH)₃–OSn(OH)₃", "ωB97M-V": -42.5, "PBE0-D3(BJ)": -39.0, "r²SCAN-D4": -56.1, "LC-ωPBE-D3(BJ)": -43.4, "ωB97M-V in C-PCM": -41.5}, {"member": "Ti(OH)₃–OTi(OH)₃", "ωB97M-V": 13.6, "PBE0-D3(BJ)": 21.5, "r²SCAN-D4": 10.5, "LC-ωPBE-D3(BJ)": 13.7, "ωB97M-V in C-PCM": 9.5}, {"member": "Zr(OH)₃–OZr(OH)₃", "ωB97M-V": -64.3, "PBE0-D3(BJ)": -56.3, "r²SCAN-D4": -65.8, "LC-ωPBE-D3(BJ)": -64.3, "ωB97M-V in C-PCM": -70.5}, {"member": "Hf(OH)₃–OHf(OH)₃", "ωB97M-V": -63.6, "PBE0-D3(BJ)": -50.0, "r²SCAN-D4": -65.1, "LC-ωPBE-D3(BJ)": -60.7, "ωB97M-V in C-PCM": -72.9}]}, {"quantity": "the free energy of the whole reaction with the neutral reagent, between separate molecules with no explicit water at 25 °C, in kJ/mol", "methods_and_checks": ["Each cluster is a free molecule, whose name gives the bond that breaks after a dash, or as atoms 1 and 2 of its SMILES, and one step's rate isn't a film's etch rate. The functionals' values are def2-TZVPD single points by PySCF 2.15.1, in SMD water unless another continuum is named, on B3LYP-D4's structures, which a learned potential proposed, and with B3LYP-D4's vibrations. Any CCSD(T) is Psi4 1.11's DLPNO, with MP2's correction to the basis limit and ωB97M-V's solvation. The separate reactants are the cluster alone, and the etchant with its waters, each at 1 mol/L but for water, which is pure.", "Against eight measured equilibria, ωB97M-V's net reactions are 28 kJ/mol (109%) too favourable for the four in which HF replaces a borate's OH, and 6 (47%) off on average for the rest."], "members": [{"member": "Si(OH)₃–OSi(OH)₃", "ωB97M-V": 7.5, "PBE0-D3(BJ)": 7.2, "r²SCAN-D4": 7.6, "LC-ωPBE-D3(BJ)": 7.4, "CCSD(T)": 7.5, "ωB97M-V in C-PCM": 6.6}, {"member": "Ge(OH)₃–OGe(OH)₃", "ωB97M-V": -1.2, "PBE0-D3(BJ)": -1.5, "r²SCAN-D4": -0.5, "LC-ωPBE-D3(BJ)": -1.7, "CCSD(T)": -0.3, "ωB97M-V in C-PCM": 4.0}, {"member": "Sn(OH)₃–OSn(OH)₃", "ωB97M-V": -15.8, "PBE0-D3(BJ)": -16.9, "r²SCAN-D4": -14.6, "LC-ωPBE-D3(BJ)": -17.3, "CCSD(T)": -12.1, "ωB97M-V in C-PCM": -7.7}, {"member": "Ti(OH)₃–OTi(OH)₃", "ωB97M-V": -0.7, "PBE0-D3(BJ)": 0.1, "r²SCAN-D4": 2.4, "LC-ωPBE-D3(BJ)": -2.8, "CCSD(T)": 10.0, "ωB97M-V in C-PCM": 4.9}, {"member": "Zr(OH)₃–OZr(OH)₃", "ωB97M-V": -19.7, "PBE0-D3(BJ)": -18.8, "r²SCAN-D4": -15.9, "LC-ωPBE-D3(BJ)": -23.1, "CCSD(T)": -13.1, "ωB97M-V in C-PCM": -10.2}, {"member": "Hf(OH)₃–OHf(OH)₃", "ωB97M-V": -20.6, "PBE0-D3(BJ)": -20.7, "r²SCAN-D4": -17.9, "LC-ωPBE-D3(BJ)": -24.4, "CCSD(T)": -14.8, "ωB97M-V in C-PCM": -9.7}], "agreement": {"margin": 4.0, "all methods": {"on_each_member's_sign": {"agree": 4, "disagree": 0, "too_close_to_tell": 2}, "on_each_pair's_order": {"agree": 9, "disagree": 0, "too_close_to_tell": 6}}, "PBE0-D3(BJ) against ωB97M-V": {"on_each_member's_sign": {"agree": 4, "disagree": 0, "too_close_to_tell": 2}, "on_each_pair's_order": {"agree": 11, "disagree": 0, "too_close_to_tell": 4}, "mean_difference": -0.0167, "mean_absolute_difference_as_percent_of_the_mean_size": 5.3, "mean_absolute_difference_in_changes_between_members_as_percent_of_their_mean_size": 6.4}, "r²SCAN-D4 against ωB97M-V": {"on_each_member's_sign": {"agree": 4, "disagree": 0, "too_close_to_tell": 2}, "on_each_pair's_order": {"agree": 11, "disagree": 0, "too_close_to_tell": 4}, "mean_difference": 1.93, "mean_absolute_difference_as_percent_of_the_mean_size": 17.7, "mean_absolute_difference_in_changes_between_members_as_percent_of_their_mean_size": 12.8}, "LC-ωPBE-D3(BJ) against ωB97M-V": {"on_each_member's_sign": {"agree": 4, "disagree": 0, "too_close_to_tell": 2}, "on_each_pair's_order": {"agree": 12, "disagree": 0, "too_close_to_tell": 3}, "mean_difference": -1.9, "mean_absolute_difference_as_percent_of_the_mean_size": 17.4, "mean_absolute_difference_in_changes_between_members_as_percent_of_their_mean_size": 13.1}, "CCSD(T) against ωB97M-V": {"on_each_member's_sign": {"agree": 4, "disagree": 0, "too_close_to_tell": 2}, "on_each_pair's_order": {"agree": 10, "disagree": 0, "too_close_to_tell": 5}, "mean_difference": 4.62, "mean_absolute_difference_as_percent_of_the_mean_size": 42.3, "mean_absolute_difference_in_changes_between_members_as_percent_of_their_mean_size": 34.3}, "ωB97M-V in C-PCM against ωB97M-V": {"on_each_member's_sign": {"agree": 4, "disagree": 0, "too_close_to_tell": 2}, "on_each_pair's_order": {"agree": 9, "disagree": 0, "too_close_to_tell": 6}, "mean_difference": 6.4, "mean_absolute_difference_as_percent_of_the_mean_size": 61.4, "mean_absolute_difference_in_changes_between_members_as_percent_of_their_mean_size": 35.1}}}]}